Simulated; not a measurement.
{"formula": "Sr3Cu2Sc2O5S2", "space_group": "I4/mmm", "property": "relaxed structure and ground state", "method": {"name": "r²SCAN+D3", "program": "dft", "in_general": "The crystal is relaxed with density functional theory in a plane-wave PAW code, using r²SCAN+D3, with spin. That is r²SCAN, a meta-GGA functional, with the D3(BJ) correction for dispersion forces. DFT starts from a learned potential's guess (PET-MAD or PET-OMat) where that lies near the starting structure, and from the starting structure too where the guess goes far. A few collinear magnetic orders are tried wherever a moment survives, and the relaxation keeps the starting symmetry unless such an order lowers it. All this is at 0 K, for perfectly ordered crystals, without zero-point energy, spin–orbit coupling or a Hubbard U. D3 adds an attraction between pairs of atoms, whose strength goes by their elements and their numbers of neighbours. It is used with Becke–Johnson damping and without its three-body term. D4 has one, but its pair terms differ too, since they depend on charges and have other fitted numbers. In the binding between layers, chains or molecules, that difference outweighed the triples in about half of 38 crystals that we compared. For some elements the pairs' strength can change abruptly with the number of neighbours, which put steps of up to 75 meV per atom in the energies of their measured crystals as we scaled the cells. Such steps turned up with Cr, Mn, Fe, Co, Ni, Ge, Mo, Tc, Ru, Pd, In, Sn, W, Re, Tl and Pb, though seldom with some of them."}, "values": {"volume_Å3_per_atom": 15.08, "density_g_per_cm3": 4.91, "formation_energy_eV_per_atom": -2.696, "band_gap_eV": 2.38, "least_direct_gap_eV": 2.38, "magnetic_order": "none"}, "structure": {"cell": {"a": 4.054, "c": 25.686}, "sites": [["Sr", "2a", 0, 0, 0], ["Sr", "4e", 0, 0, 0.1451], ["Cu", "4d", 0, 0.5, 0.25], ["Sc", "4e", 0, 0, 0.4232], ["O", "2b", 0, 0, 0.5], ["O", "8g", 0, 0.5, 0.0868], ["S", "4e", 0, 0, 0.301]], "relaxed_in": "r²SCAN+D3", "starting_structure": "a measured one from the Crystallography Open Database", "before_relaxation": {"space_group": "I4/mmm", "cell": {"a": 4.076, "c": 25.985}, "sites": [["Sr", "2a", 0, 0, 0], ["Sr", "4e", 0, 0, 0.1431], ["Cu", "4d", 0, 0.5, 0.25], ["Sc", "4e", 0, 0, 0.427], ["O", "2b", 0, 0, 0.5], ["O", "8g", 0, 0.5, 0.087], ["S", "4e", 0, 0, 0.305]]}}, "measured": ["Measured at an unlisted temperature: a = 4.076 Å and c = 25.985 Å (Otzschi et al., Journal of Low Temperature Physics 117, 729, 1999; COD 1521707). The relaxed volume is 2.2% smaller. In the measured cell, the relaxed fractional coordinates put every atom within 0.11 Å of its measured place."], "notes_on_the_results": {"notes": ["Relaxed Sr₃Cu₂Sc₂O₅S₂: space group I4/mmm, 14 atoms in the primitive cell, 15.08 Å³ per atom, 4.91 g/cm³", "Neighbours: Sr1 has 12 O (4 at 2.87 and 8 at 3.01 Å) [SrO₁₂ cuboctahedron]. Sr2 has 4 O at 2.52 Å and 4 S at 3.18 Å. Cu has 4 S at 2.41 Å and 4 Cu at 2.87 Å [CuS₄ tetrahedron, angles 107 to 114°]. Sc has 5 O (1 at 1.97 and 4 at 2.04 Å) and 1 S at 3.14 Å. O1 has 2 Sc at 1.97 Å (180° apart) and 4 Sr at 2.87 Å. O2 has 2 Sc at 2.04 Å (166° apart) and 4 Sr (2 at 2.52 and 2 at 3.01 Å). S has 4 Cu at 2.41 Å, 1 Sc at 3.14 Å and 4 Sr at 3.18 Å. The shortest Sr–Sc distance is 3.36 Å, Sr–Cu 3.37 Å, Sr–Sr 3.73 Å and Sc–Sc 3.95 Å.", "Formation energy: −2.696 eV per atom, from fcc Sr (space group Fm-3m, ferromagnetic in r²SCAN+D3, unlike the real metal; the moments lower it by about 8 meV per atom), fcc Cu (space group Fm-3m), hcp Sc (space group P6_3/mmc, ferromagnetic in r²SCAN+D3, unlike the real metal; the moments lower it by about 40 meV per atom), O₂ molecules and orthorhombic S₈ (space group Fddd).", "Magnetism: no moments survive from a start with parallel spins.", "Band gap (r²SCAN+D3): 2.38 eV, direct, at Γ."]}, "run_times": {"this_calculation": ["r²SCAN+D3 single point, 2 runs (14 atoms): 11 s (49 k-points, spin-polarised) and 15 s (243 k-points) on 4 vCPUs (Intel Xeon).", "r²SCAN+D3 relaxation (14 atoms, 49 k-points, 6 steps): 12 s on 4 vCPUs (Intel Xeon).", "r²SCAN+D3 single point with band energies, 2 runs (14 atoms, 49 k-points): 7 s (bands at 44 k-points) and 8 s (bands at 3 k-points) on 4 vCPUs.", "s-dftd3, D3 dispersion energies at several volumes (14 atoms): 1 s on 4 vCPUs (Intel Xeon).", "Together these used 3.6 vCPU-minutes."]}}